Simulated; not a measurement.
{"formula": "Sc3TiO6", "space_group": "P-1", "property": "band gap", "method": {"name": "HSE06, without phonons or spin–orbit coupling", "program": "dft", "known_error": "In our tests on seven magnetic oxides of Ti or V, HSE06's gap was 0.9 to 2.2 eV wider than the measured one."}, "notes": ["The least direct gap is taken within one spin.", "HSE06 can hold up moments and open a false gap in a compound that is really a metal, as many with one d electron or a mixed valence are.", "Coordinates of k are in the reciprocal axes of the conventional cell.", "The remaining notes are on the crystal's structure and ground state.", "The crystal's structure is within 0.1 Å of space group R-3.", "r²SCAN+U can choose the wrong magnetic order, or give one to a crystal that really has none.", "A U can give moments to a compound with one d electron that really has none, as it does the metal SrVO₃, and VO₂, whose ions really pair.", "With a U, an order of the d orbitals can distort a crystal far more than it really does."], "caution": "The crystal's structure or ground state is in some doubt; see the notes after the results.", "values": {"band_gap_eV": 2.29, "gap_type": "indirect", "valence_top_at": "zone-boundary point k = (0, 0, 0.5)", "conduction_bottom_at": "Γ", "least_direct_gap_eV": 2.38, "least_direct_gap_at": "zone-boundary point k = (0, 0, 0.5)", "sizes_of_the_largest_moments_within_atomic_spheres_μB": {"Ti": 0.7}}, "structure": {"cell": {"a": 6.137, "b": 6.177, "c": 6.183, "alpha": 92.14, "beta": 92.21, "gamma": 91.6}, "sites": [["Sc", "2i", 0.0604, 0.5714, 0.7547], ["Sc", "2i", 0.2471, 0.9408, 0.4324], ["Sc", "2i", 0.4313, 0.2492, 0.9384], ["Ti", "1a", 0, 0, 0], ["Ti", "1h", 0.5, 0.5, 0.5], ["O", "2i", 0.0347, 0.9005, 0.684], ["O", "2i", 0.0985, 0.3133, 0.9634], ["O", "2i", 0.1914, 0.5869, 0.4256], ["O", "2i", 0.3105, 0.9667, 0.0961], ["O", "2i", 0.4081, 0.5748, 0.8143], ["O", "2i", 0.4253, 0.1859, 0.5923]], "relaxed_in": "r²SCAN+U (U = 1.4 eV on Ti)", "starting_structure": "a calculated one from the Alexandria database"}, "ground_state": {"method": "r²SCAN+U", "program": "dft", "energy_above_hull_meV_per_atom": 4, "band_gap_eV": 1.35, "magnetic_order": "ferromagnetic", "kind_of_order_is_decided_in_this_method": false}, "notes_on_the_results": {"notes": ["Both edges belong to the majority spin.", "The remaining notes are on the crystal's structure and ground state.", "The crystal's relaxation began in space group R-3 with 20 atoms in the primitive cell, and didn't keep that symmetry.", "The magnetic order is undecided, since the lowest states are too close to rank with confidence.", "The gap depends on the order: in r²SCAN+U and on the same k-points, another state, with opposed spins and no net moment, has a gap that is 0.16 eV wider."]}, "run_times": {"this_property": ["HSE06 single point with band energies (20 atoms, 36 k-points, bands at 2 k-points, spin-polarised): 3.7 min on 16 vCPUs (AMD EPYC)."]}}